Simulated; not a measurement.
{"formula": "SrMn2O6", "space_group": "P-31m", "property": "plasma frequency and Fermi velocity", "method": {"name": "r²SCAN+U (U = 1.7 eV on Mn)", "program": "The DFT code and BoltzTraP2 26.3.1", "known_error": "In our tests on 28 metals, its plasma frequencies missed the measured ones by 13% in the median and were mostly too high, most of all in the magnets Fe and FeSn, at 1.7 and 2.6 times the measured."}, "notes": ["BoltzTraP2 interpolated the bands from 1646 irreducible k-points. The sums over the Fermi surface are at 300 K, without spin–orbit coupling. The plasma frequency is Drude's, unscreened. All electrons are taken to have one mean free path λ, which isn't calculated. Correlations that make electrons heavier are left out.", "These figures depend on the U, and this method can leave a real Mott insulator metallic.", "These are the figures of the magnetic order that is given, and can change much with that order.", "The remaining notes are on the crystal's structure and ground state.", "r²SCAN+U can choose the wrong magnetic order, or give one to a crystal that really has none."], "caution": "The crystal's structure or ground state is in some doubt; see the notes after the results.", "values": {"plasma_frequency_eV": 1.04, "rms_fermi_velocity_1e5_m_per_s": 1.14, "resistivity_times_mean_free_path_1e-16_ohm_m2": 54.2, "lowest_plasma_frequency_eV": 0.98, "highest_plasma_frequency_eV": 1.08, "resistivity_times_mean_free_path_along_best_axis_1e-16_ohm_m2": 51.4, "resistivity_times_mean_free_path_along_worst_axis_1e-16_ohm_m2": 60.9, "spin_polarisation_of_current_percent": 100}, "structure": {"cell": {"a": 4.909, "c": 5.413}, "sites": [["Sr", "1a", 0, 0, 0], ["Mn", "2d", "1/3", "2/3", 0.5], ["O", "6k", 0.3866, 0, 0.3046]], "relaxed_in": "r²SCAN+U (U = 1.7 eV on Mn)", "starting_structure": "a calculated one from the Open Quantum Materials Database"}, "ground_state": {"method": "r²SCAN+U", "program": "dft", "energy_above_hull_meV_per_atom": 164, "magnetic_order": "ferromagnetic"}, "notes_on_the_results": {"notes": ["The plasma frequency is 1.08 eV in the ab plane and 0.98 along c, with a root mean square of 1.04.", "The resistivity times λ is 51.4 × 10⁻¹⁶ Ω m² in the ab plane and 60.9 along c, with a harmonic mean of 54.2.", "The mean plasma frequency is 1.04 eV for the majority spin and 0.00 eV for the minority spin, which add in squares. In these sums the two spins have 0.40 and 0.00 states per eV and atom. With one relaxation time, the current's spin polarisation is 100%, in favour of the majority spin.", "The remaining notes are on the crystal's structure and ground state.", "The gap depends on the magnetic order: on the k-points of the final runs in r²SCAN+U, an order with opposed spins at +5.9 meV per Mn has a gap of about 0.6 eV, where the given order has none.", "The Mn ions lie on a symmetry axis and, by a rough count from the net moment, may have their d level partly filled, and no run started from a Jahn–Teller distortion that alternates from ion to ion. So r²SCAN+U could have missed a gap that needs such a distortion, or an order of the orbitals or charges.", "The crystal comes out as a metal with its U, which suits insulators: a U favours moments, and an order of charges or orbitals that would open a gap can be missed."]}, "run_times": {"this_property": ["r²SCAN+U single point with band energies, 8 runs (9 atoms, 1,200 k-points, spin-polarised): from 13 s (bands at 102 k-points) to 27 s (bands at 823 k-points) on 16 vCPUs (AMD EPYC), summing to 2.6 min.", "BoltzTraP2, band interpolation and Boltzmann transport, 4 runs (9 atoms, 5 bands): from 6 s (102 irreducible k-points) to 26 s (1,646 irreducible k-points) on 4 vCPUs (Intel Xeon), summing to 45 s.", "Together these used 44 vCPU-minutes."]}}